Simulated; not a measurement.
{"formula": "C7H3AgN2O6", "space_group": "P2_1/c", "property": "surface energy and band edges", "of": {"face": "(0 1 0)", "termination": "O, with ON at 0.49 Å beneath it as cut"}, "method": {"name": "r²SCAN+rVV10 on a slab, with HSE06 for the band edges that are marked so", "program": "dft", "known_error": "In our tests on ten faces, ionisation energies were on average 0.4 eV off in HSE06 and 0.8 in r²SCAN, and up to 1.1 and 1.7 too low (MgO), and seven faces' affinities 0.3 and 0.4 eV off on average, and up to 0.9 and 1.2; the surface energy is untested."}, "notes": ["Layers, chains or molecules can stay where the learned potential left them, with forces under the limit, so the outer atoms' moves are unsure.", "The cut isn't flat, but goes round some atoms.", "The cut breaks only long contacts, 6.9 Ag–O (2.74 to 2.94 Å) per nm², for the two new faces together.", "The slab is bare and stoichiometric. A learned potential (PET-OMat) chose its cut and starting positions, from which r²SCAN+rVV10 relaxed it, with its middle held. A reconstruction may have been missed.", "The remaining notes are on the crystal's structure and ground state.", "r²SCAN+rVV10 puts Cu's and Ag's filled d levels too high, so such a compound's gap is typically 0.6 to 1.1 eV too narrow, and can close."], "values": {"surface_energy_J_per_m2": 0.18, "ionisation_energy_eV": 6.28, "electron_affinity_eV": 5.12, "ionisation_energy_hse06_eV": 7.11, "electron_affinity_hse06_eV": 4.76, "gap_at_face_eV": 1.16, "tensile_surface_stress_averaged_over_directions_N_per_m": 0.0, "outer_atoms_move_out_from_slab_middle_A": {"O": 0.17}}, "structure": {"cell": {"a": 5.401, "b": 9.082, "c": 16.032, "beta": 94.17}, "sites": [["Ag", "4e", 0.186, 0.0882, 0.4698], ["C", "4e", 0.2201, 0.5117, 0.6753], ["C", "4e", 0.3108, 0.5434, 0.1411], ["C", "4e", 0.3432, 0.6373, 0.2876], ["C", "4e", 0.3251, 0.0622, 0.111], ["C", "4e", 0.3228, 0.5113, 0.7573], ["C", "4e", 0.4531, 0.5613, 0.2247], ["C", "4e", 0.4565, 0.6376, 0.368], ["O", "4e", 0.0821, 0.1061, 0.9189], ["O", "4e", 0.1081, 0.1543, 0.7877], ["O", "4e", 0.0985, 0.5997, 0.1344], ["O", "4e", 0.1263, 0.7339, 0.9156], ["O", "4e", 0.4129, 0.0312, 0.5866], ["O", "4e", 0.4352, 0.7131, 0.5048], ["N", "4e", -0.0057, 0.5972, 0.6549], ["N", "4e", 0.3313, 0.7113, 0.4344], ["H", "4e", 0.1651, 0.6899, 0.2741], ["H", "4e", 0.2423, 0.0598, 0.0477], ["H", "4e", 0.2322, 0.5688, 0.8057]], "relaxed_in": "r²SCAN+rVV10", "starting_structure": "a measured one from the Crystallography Open Database", "slab": {"atoms": 228, "thickness_A": 27.2, "surface_cell": {"a": 5.4, "b": 16.03, "gamma": 85.8}}}, "ground_state": {"method": "r²SCAN+rVV10", "program": "dft", "energy_above_hull_meV_per_atom": 531, "magnetic_order": "none"}, "notes_on_the_results": {"notes": ["The remaining notes are on the crystal's structure and ground state.", "Its volume ends 8% smaller and its cell's b ends 7% shorter than in the measured structure from which it began. The calculation leaves out thermal and zero-point expansion."]}, "run_times": {"this_property": ["The learned potential PET-OMat, first guess at the structure, which DFT may not use (76 atoms): 29 s on 4 vCPUs (AMD EPYC).", "The learned potential PET-OMat, screening and relaxations of candidate slabs, 5 runs: from 10 s (at most 128 atoms) to 8.7 min (at most 200 atoms, 3 faces) on 16 vCPUs (Intel Xeon), summing to 21 min.", "r²SCAN+rVV10 relaxation in a fixed cell, 6 runs (cell with vacuum): from 34 s (76 atoms, 6 k-points, 11 steps) to 2.7 min (228 atoms, 3 k-points, 12 steps) on 16 vCPUs, summing to 9.3 min.", "r²SCAN+rVV10 single point, 12 runs: from 13 s (76 atoms, 24 k-points) to 94 s (228 atoms, 8 k-points, cell with vacuum) on 16 vCPUs, summing to 8.0 min.", "r²SCAN+rVV10 single point with band energies, 5 runs: from 8 s (76 atoms, 18 k-points, bands at 1 k-point) to 3.8 min (228 atoms, 8 k-points, bands at 22 k-points, cell with vacuum) on 16 vCPUs (AMD EPYC), summing to 7.7 min.", "HSE06 single point with band energies (76 atoms, 18 k-points, bands at 3 k-points): 51 s on 32 vCPUs (AMD EPYC).", "HSE06 single point, 3 runs (cell with vacuum): from 59 s (76 atoms, 6 k-points) to 2.8 min (152 atoms, 3 k-points) on 16 vCPUs (AMD EPYC), summing to 6.0 min.", "Together these used 14 vCPU-hours.", "These runs were for 3 cuts of its faces together."]}}